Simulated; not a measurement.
{"formula": "SrGaO(BO3)", "space_group": "Pbam", "property": "Bader charges", "method": {"name": "r²SCAN, with Bader's analysis of the density", "program": "our DFT code", "known_error": "In our tests on over 100 crystals, our DFT code's and VASP's mean charges of an element differed by 0.01 e in the median, and by about 0.3 e at most, in perchlorates, where our DFT code's match a calculation with all the electrons."}, "notes": ["Sites are numbered by element in the order of the structure's list, and are given only where an element's atoms differ by 0.05 e or more.", "A Bader charge is not an oxidation state: in a salt it's usually smaller, and in an alloy it also counts how the atoms share the space.", "Our own script averages the atoms' charges, and gives any maximum of the density on a bond between two like atoms of a non-metal or metalloid to those atoms.", "The remaining notes are on the crystal's structure and ground state.", "The gap in r²SCAN is typically 20 to 30% too narrow, by our tests."], "caution": "The crystal's structure or ground state is in some doubt; see the notes after the results.", "values": {"mean_charges_e": {"Sr": 1.67, "Ga": 1.94, "B": 2.41, "O": -1.51}, "charges_of_unlike_sites_e": {"O1": -1.35, "O2": -1.62, "O3": -1.62, "O4": -1.35, "O5": -1.53, "O6": -1.53}, "mean_basin_volumes_Å3": {"Sr": 17.9, "Ga": 9.0, "B": 1.7, "O": 18.1}}, "structure": {"cell": {"a": 9.036, "b": 15.44, "c": 5.912}, "sites": [["Sr", "4g", 0.0726, 0.121, 0], ["Sr", "4h", 0.2138, 0.9796, 0.5], ["Ga", "8i", 0.0379, 0.6536, 0.2493], ["B", "4g", 0.2063, 0.425, 0], ["B", "4h", 0.0178, 0.1873, 0.5], ["O", "4g", 0.1547, 0.6454, 0], ["O", "4g", 0.1614, 0.9674, 0], ["O", "4h", 0.0294, 0.0993, 0.5], ["O", "4h", 0.1229, 0.6078, 0.5], ["O", "8i", 0.0105, 0.2309, 0.2956], ["O", "8i", 0.1406, 0.4034, 0.2037]], "relaxed_in": "r²SCAN", "starting_structure": "a calculated one from the Materials Project"}, "ground_state": {"method": "r²SCAN", "program": "our DFT code", "energy_above_hull_meV_per_atom": 5, "magnetic_order": "none"}, "notes_on_the_results": {"notes": ["The basins leave out 2% of the cell, where the density is under 0.001 electrons per bohr³.", "The remaining notes are on the crystal's structure and ground state.", "The crystal's relaxation began in space group P2_12_12 with 56 atoms in the primitive cell, and ended within 0.03 Å of the higher symmetry of space group Pbam.", "The crystal lies 5 meV per atom above another structure of this formula, a measured one (COD 1511162) in space group Pccn."]}, "run_times": {"this_property": ["Our DFT code, r²SCAN single point with Bader charges (56 atoms, 60 k-points): 70 s on 16 vCPUs (AMD EPYC)."]}}